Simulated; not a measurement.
{"formula": "Co2GeS4", "space_group": "Fd-3m", "property": "magnetic ground state among collinear orders", "method": {"name": "r²SCAN", "program": "dft", "known_error": "On metals of V to Ni other than oxides and halides in our tests, it told rightly whether a magnet has a net moment or is an antiferromagnet in 82 of 96, made strong magnets' net moments 14% too large on average, and gave moments to 13 of 22 that have no magnetic order. Its competing phases and elements may have used any of our builds. Put on one zero, their energies agreed within 0.13 meV per atom in nine of ten, but about one magnetic run in fifty ended in another state."}, "notes": ["The moments are spins alone, and a site's is that within a sphere whose radius is about 0.4 of its atom's shortest bond.", "The polarisation is averaged over about 0.1 eV.", "Moments that are too large can reverse the polarisation's sign, as they do in iron.", "In our tests r²SCAN made most magnetic metals' net moments too large, a few by over half. A weak moment can be several times too large, and even a large one may not be real.", "Without a U, r²SCAN can turn an insulating sulfide or selenide with moments into a metal, as r²SCAN did GaV₄S₈ in our tests, though most such metals had no gap in HSE06 either."], "caution": "Some of these results are doubtful; see the notes after them.", "values": {"magnetic_order": "ferromagnetic", "kind_of_order_is_decided_in_this_method": true, "net_moment_μB_per_formula_unit": 1.87, "magnetisation_T": 0.19, "site_moments_μB": {"Co": 0.94, "Ge": 0.04, "S": -0.03}, "spin_polarisation_at_fermi_level_percent": 88, "list_of_orders": [{"order": "parallel spins", "energy_meV_per_magnetic_atom": 0}, {"order": "spins opposed in 2/3 of the Co–Co pairs at 3.44 Å and 2/3 at 5.95 Å", "energy_meV_per_magnetic_atom": 18.7}, {"order": "spins opposed in 1/4 of the Co–Co pairs at 3.44 Å and half at 5.95 Å", "energy_meV_per_magnetic_atom": 29}, {"order": "spins opposed in 1/3 of the Co–Co pairs at 3.44 Å and 2/3 at 5.95 Å", "energy_meV_per_magnetic_atom": 40}]}, "structure": {"origin_choice": 2, "cell": {"a": 9.719}, "sites": [["Co", "16c", 0, 0, 0], ["Ge", "8b", 0.375, 0.375, 0.375], ["S", "32e", 0.2366, 0.2366, 0.2366]], "relaxed_in": "r²SCAN", "starting_structure": "a calculated one from the Open Quantum Materials Database"}, "ground_state": {"method": "r²SCAN", "program": "dft", "energy_above_hull_meV_per_atom": 93}, "notes_on_the_results": {"notes": ["By their coarse meshes of k-points, the list's energies can be several meV off.", "This is the lowest state found from ten collinear starts. The list's distances and energies, per Co, are from rougher runs with fewer k-points, on the structure relaxed from parallel spins. With the two compared states relaxed and with the full k-points, the best other state lies 14.0 meV per Co higher. The list leaves out further states, from +51 up."]}}